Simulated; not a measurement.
{"formula": "CaFe3(CO3)4", "space_group": "R3", "property": "dielectric response", "method": {"name": "r²SCAN+U (U = 2.5 eV on Fe) finite displacements for the vibrations and the Born charges, by forces and Berry phases, and HSE06 perturbation theory for the electronic permittivity, at 0 K, in its magnetic order and averaged over that order's domains", "program": "dft", "known_error": "In our tests of this method on magnetic insulators in which HSE06 gave a value, most of them with a U, the electronic permittivity was typically 5% from the measured one (12 crystals, whose mean errors reached 10%), and the static one typically 7% (15, many measured at room temperature, whose mean errors reached 21%)."}, "notes": ["Perturbation theory here doesn't take r²SCAN with spin, so the electronic permittivity is HSE06's, on the same structure.", "The indices and the reflectance, at normal incidence, hold well below the gap and above the vibrations, and the polarisability is by Clausius and Mossotti's relation. A single permittivity is a mean over directions, and the single index and the reflectance follow from the mean electronic permittivity. The principal indices are listed lowest first, and the birefringence is their spread.", "Tensors have x along a and y in the plane of a and b, and a Born tensor is that of the atom at its site's listed position, with a row for each direction of the field. An element's sites are numbered in the structure's order.", "The listed frequencies are harmonic, at Γ and transverse, with each degenerate set given once. Stability away from Γ wasn't calculated.", "The static permittivity is for a cell that keeps its shape, so it leaves out any part from a piezoelectric strain.", "The remaining notes are on the crystal's structure and ground state.", "In our tests on oxides, the gap in r²SCAN with a U missed measured ones by 0.5 eV on average, and was about as often too wide as too narrow.", "r²SCAN+U can choose the wrong magnetic order, or give one to a crystal that really has none.", "With a U, an order of the d orbitals can distort a crystal far more than it really does."], "caution": "The crystal's structure or ground state is in some doubt; see the notes after the results.", "values": {"static_permittivity": 9.75, "electronic_permittivity": 2.99, "ionic_permittivity": 6.76, "refractive_index": 1.73, "principal_refractive_indices": [1.591, 1.795, 1.795], "birefringence": 0.205, "reflectance_below_the_gap": 0.071, "electronic_polarisability_Å3_per_formula_unit": 20.2, "static_permittivity_tensor": [[10.6, 0, 0], [0, 10.6, 0], [0, 0, 8.13]], "electronic_permittivity_tensor": [[3.22, 0, 0], [0, 3.22, 0], [0, 0, 2.53]], "born_charges_e": [{"site": "Ca", "mean": 2.46, "tensor": [[2.5, -0.01, 0], [0.01, 2.5, 0], [0, 0, 2.4]]}, {"site": "Fe", "mean": 2.47, "tensor": [[2.36, 0.1, 0.12], [0, 2.68, 0.03], [0.06, -0.11, 2.38]]}, {"site": "C1", "mean": 2.53, "tensor": [[3.67, 0.07, 0], [-0.07, 3.67, 0], [0, 0, 0.24]]}, {"site": "C2", "mean": 2.39, "tensor": [[3.43, -0.16, 0.34], [-0.01, 3.3, 0.11], [0.3, 0.37, 0.46]]}, {"site": "O1", "mean": -1.67, "tensor": [[-1.61, 0.64, 0.3], [0.7, -2.48, -0.11], [0.21, -0.05, -0.91]]}, {"site": "O2", "mean": -1.59, "tensor": [[-2.62, 0.14, 0.24], [0.16, -1.22, -0.21], [0.42, -0.25, -0.94]]}, {"site": "O3", "mean": -1.69, "tensor": [[-1.66, -0.84, -0.27], [-0.8, -2.51, 0.1], [-0.18, 0.1, -0.89]]}, {"site": "O4", "mean": -1.58, "tensor": [[-1.5, 0.71, 0.17], [0.57, -2.28, 0.02], [0.23, -0.08, -0.97]]}], "infrared_active_frequencies_cm-1": [75, 75, 107, 125, 133, 141, 150, 160, 169, 188, 196, 218, 237, 241, 267, 273, 306, 319, 328, 332, 360, 376, 688, 696, 704, 728, 737, 840, 849, 853, 1101, 1105, 1116, 1395, 1424, 1434, 1462, 1489], "permittivity_that_each_adds": [0.43, 1.16, 0.52, 0.18, 0.15, 0.2, 0.59, 0.14, 0.04, 0.02, 0.06, 1.11, 0.01, 0.34, 0.13, 0.13, 0.17, 0.08, 0.15, 0.38, 0.14, 0.04, 0.0, 0.0, 0.0, 0.0, 0.01, 0.03, 0.0, 0.0, 0.0, 0.0, 0.0, 0.39, 0.01, 0.0, 0.0, 0.12], "other_optical_frequencies_cm-1": [], "highest_polar_longitudinal_frequency_cm-1": 1597}, "structure": {"cell": {"a": 9.598, "c": 7.982}, "sites": [["Ca", "3a", 0, 0, 0], ["Fe", "9b", 0.0066, 0.5422, 0.0175], ["C", "3a", 0, 0, 0.519], ["C", "9b", 0.1264, 0.3337, 0.8533], ["O", "9b", 0.0151, 0.6, 0.5403], ["O", "9b", 0.1288, 0.4531, 0.4991], ["O", "9b", 0.1346, 0.1331, 0.5192], ["O", "9b", 0.1405, 0.4733, 0.8568]], "relaxed_in": "r²SCAN+U (U = 2.5 eV on Fe)", "starting_structure": "a calculated one from the Alexandria database"}, "ground_state": {"method": "r²SCAN+U", "program": "dft", "energy_above_hull_meV_per_atom": 18, "magnetic_order": "antiferromagnetic"}, "notes_on_the_results": {"notes": ["Of the 6.76 that the ions add to the mean permittivity, 1.16 comes from the vibration at 75 cm⁻¹ (kinetic energy 58% O and 31% Fe), 1.11 from that at 218 cm⁻¹ (71% O, 14% Ca and 11% Fe) and 0.59 from that at 150 cm⁻¹ (75% O and 18% Fe). The lowest vibration that adds 0.1 or more is at 75 cm⁻¹ (56% O, 23% Fe and 20% Ca), and adds 0.43. The polar vibrations' mean frequency, weighted by what each adds and taken over inverse squares, is 124 cm⁻¹.", "The lowest optical vibration's kinetic energy is 56% O, 23% Fe and 20% Ca, and the highest one's 73% C and 27% O.", "A comparison in PBEsol, with a U of 3.5 eV on Fe, on the crystal relaxed again, gave no result. One of its runs stopped before its end. That relaxation, and any run in PBEsol with phonons or Berry phases, count in this record's times, but not in its values.", "The remaining notes are on the crystal's structure and ground state.", "The crystal's relaxation began in space group R32 with 20 atoms in the primitive cell, and didn't keep that symmetry."]}, "run_times": {"this_property": ["r²SCAN+U finite-difference Γ-point phonons with their ground state (40 atoms, 24 k-points, spin-polarised): 95 min on 16 vCPUs (AMD EPYC).", "r²SCAN+U single point with Berry-phase polarisation, 121 runs (40 atoms, 36 k-points, spin-polarised): 33 s to 2.9 min each on 16 vCPUs, summing to 2.9 h.", "HSE06 single point (40 atoms, 8 k-points, spin-polarised): 33 min on 16 vCPUs (AMD EPYC).", "HSE06 DFPT permittivity and Born charges with their ground state, with its SCF unconverged (40 atoms, 8 k-points, spin-polarised): 2.1 min on 32 vCPUs (AMD EPYC).", "HSE06 DFPT permittivity and Born charges with their ground state (40 atoms, 8 k-points, spin-polarised): 65 min on 32 vCPUs (AMD EPYC).", "PBEsol+U single point, 3 runs (40 atoms, spin-polarised): from 18 s (24 k-points) to 70 s (100 k-points) on 16 vCPUs (AMD EPYC), summing to 1.9 min.", "PBEsol+U search for the lowest filling of the orbitals (40 atoms, 8 k-points, spin-polarised, light settings): 2.4 min on 4 vCPUs (AMD EPYC).", "PBEsol+U relaxation (40 atoms, 24 k-points, spin-polarised, 6 steps): 40 s on 16 vCPUs (AMD EPYC).", "PBEsol+U single point with band energies, 2 runs (40 atoms, 100 k-points, spin-polarised): 99 s (bands at 53 k-points) and 2.5 min (bands at 115 k-points) on 16 vCPUs (AMD EPYC).", "PBEsol+U DFPT Γ-point phonons, permittivity and Born charges with their ground state, unfinished (40 atoms, 48 k-points, spin-polarised): 10 h on 16 vCPUs (AMD EPYC).", "Together these used 278 vCPU-hours."]}}